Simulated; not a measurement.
{"material": "amorphous In₃₈Ga₃₅Sn₂₇ oxide", "nominal_atomic_percent": {"Ga": 13.28, "In": 14.42, "O": 62.05, "Sn": 10.25}, "how_its_cells_were_made": "The learned potential PET-MAD-S 1.6 cooled 6 melts of about 101 atoms (starting temperature 3800 to 4000 K) at 83 to 87 K/ps, with its pressure corrected to DFT's, to 45% of their starting temperature, and then to 300 K in a few ps. VASP, in r²SCAN+rVV10 without spin, then relaxed each glass's atoms and volume at 0 K. Springs kept the hot anions from pairing. So fast a quench leaves more disorder than a real glass has, and the composition may really crystallise or unmix.", "cell": "Number 2 of 6. One cell's values scatter about the glass's.", "atoms_in_the_cell": {"Ga": 14, "In": 14, "O": 62, "Sn": 10}, "structure": {"method": "A learned potential's quench, last relaxed in r²SCAN+rVV10 by our DFT code.", "cubic_cell_side_angstrom": 10.837, "positions_angstrom": {"Ga": [[4.52, 4.12, 3.9], [3.21, 9.97, 5.36], [1.43, 3.43, 4.27], [3.88, 6.77, 10.49], [6.81, 6.02, 3.77], [6.39, 3.14, 7.14], [10.18, 6.13, 3.65], [2.43, 7.07, 7.87], [3.63, 2.09, 5.92], [1.59, 4.37, 9.63], [7.94, 0.9, 3.14], [0.14, 5.05, 6.6], [5.34, 6.11, 6.76], [5.43, 9.86, 10.49]], "In": [[3.79, 2.49, 10.62], [10.38, 2.89, 1.4], [7.79, 8.62, 1.6], [0.13, 9.04, 4.88], [2.52, 10.08, 9.89], [4.85, 0.74, 2.83], [3.76, 8.66, 2.12], [2.86, 6.84, 4.96], [8.72, 3.51, 4.83], [1.26, 1.84, 7.58], [9.46, 3.2, 8.91], [0.34, 8.58, 1.49], [7.74, 8.5, 9.1], [5.35, 0.24, 7.74]], "O": [[0.74, 6.76, 0.47], [2.69, 4.49, 3.38], [3.45, 6.7, 1.48], [7.11, 1.29, 7.26], [4.94, 10.01, 5.98], [6.63, 6.86, 5.49], [5.91, 4.67, 2.79], [3.93, 8.61, 10.41], [7.4, 9.87, 10.77], [8.48, 5.33, 3.72], [4.38, 2.34, 4.26], [4.33, 0.47, 9.77], [7.94, 4.82, 0.38], [9.15, 5.18, 6.69], [0.39, 9.94, 3.09], [4.28, 8.27, 4.11], [2.31, 4.13, 0.53], [0.99, 0.26, 8.94], [0.79, 2.18, 3.14], [5.3, 9.85, 1.52], [10.68, 4.89, 2.15], [9.58, 7.83, 8.07], [8.38, 7.35, 10.74], [1.25, 6.85, 3.39], [2.42, 2.76, 9.13], [4.45, 5.44, 5.15], [6.53, 10.65, 3.85], [5.92, 9.4, 8.73], [9.56, 7.37, 2.22], [2.71, 0.57, 6.47], [2.13, 9.7, 1.14], [1.66, 8.54, 8.63], [0.25, 1.03, 0.82], [10.5, 10.2, 6.5], [9.83, 7.35, 5.06], [8.77, 1.31, 4.8], [1.5, 6.22, 6.53], [3.99, 7.33, 6.96], [6.79, 3.77, 5.48], [3.08, 10.64, 3.6], [5.61, 3.56, 10.77], [2.07, 3.08, 5.94], [8.95, 10.48, 8.68], [1.99, 8.67, 5.61], [5.66, 6.53, 10.5], [4.76, 2.21, 7.31], [10.36, 9.37, 10.55], [3.3, 1.46, 1.52], [10.78, 4.42, 4.8], [7.83, 9.19, 6.1], [10.52, 4.31, 10.45], [8.78, 10.52, 2.0], [5.31, 4.7, 7.9], [8.62, 2.8, 2.62], [0.48, 4.05, 8.09], [8.83, 2.1, 10.68], [7.07, 6.71, 8.05], [9.96, 1.97, 7.27], [6.76, 7.77, 3.14], [7.54, 3.7, 8.56], [2.7, 5.93, 9.32], [6.49, 1.64, 2.0]], "Sn": [[9.67, 5.98, 0.56], [9.22, 0.17, 0.02], [6.99, 3.45, 1.46], [8.47, 7.07, 6.55], [1.62, 0.56, 2.29], [6.2, 8.93, 4.82], [8.75, 0.4, 6.65], [10.73, 9.45, 8.43], [6.51, 5.11, 9.51], [1.83, 5.57, 1.83]]}}, "density": {"method": "The volume that VASP's r²SCAN+rVV10 gave after the learned potential's quench.", "known_error": "It was 4% from the measured density (root mean square) in 45 oxide glasses and dense films.", "g_per_cm3": 6.21}, "thermal_conductivity": {"method": "Calculated by the harmonic theory of Allen and Feldman, in r²SCAN+rVV10 without spin, by our plane-wave PAW DFT code. That relaxed the cell's atoms again at its volume, to 0.003 eV/Å, and found its force constants by perturbation theory, at 500 eV and Γ. They were interpolated to 4×4×4 wavevectors, with the long-ranged forces of the Born charges. A mode's diffusivity sums its couplings to the others by the heat flux, and we gave that sum's delta function a Gaussian's standard deviation of 1 meV, which is four spacings of the lower half of the modes. The modes have Bose–Einstein statistics, and the structure is frozen at every temperature. Anharmonicity, the long free paths of sound waves, any electrons' heat and a film's interfaces are left out.", "known_error": "It usually reads low, and it failed its check on films. For about 55 bulk oxide glasses at room temperature, it gave a median 0.8 of the measured value, and 0.65 to 1.1 for eight in ten. About a quarter of those were measured as diffusivities, which we multiplied by our own heat capacities. For 19 oxide and nitride films the median was 0.8 too, but that range was 0.5 to 1.6, and it predicted the changes between one laboratory's films no better than assuming none. In–Zn and In–Ga–Zn oxides read 0.45 to 0.75, and no oxide of Hf or Zr could be checked. Other temperatures are nearly unchecked, and the cold values can be much lower still, as Si₃N₄'s was at 100 K.", "at_300_k_w_per_m_k": 0.786, "along_x_y_and_z_at_300_k_w_per_m_k": [0.791, 0.795, 0.771], "by_temperature_w_per_m_k": {"100 K": 0.441, "150 K": 0.581, "200 K": 0.675, "250 K": 0.74, "300 K": 0.786, "400 K": 0.841, "500 K": 0.872, "600 K": 0.89}}, "dielectric_response": {"method": "Perturbation theory in r²SCAN+rVV10 by our DFT code, on a shifted 2×2×2 mesh, with the ions' part from the harmonic modes at Γ. One soft mode can dominate that part in a cell.", "known_error": "These weren't themselves checked against measurements. In 356 oxide cells both constants were a median 2% above those of a method in VASP, whose static constant erred by about 25% against measured oxides. That one was 1.6 to 1.8 times too high for five of nine films with much La or Zr, and only 0.4 to 0.6 of the four highest measured constants, those of Nb₂O₅, SrTa₂O₆, LaLuO₃ and a bismuth borate.", "electronic_dielectric_constant": 4.07, "static_dielectric_constant": 14.2, "mean_born_charges_e": {"Ga": 2.99, "In": 3.27, "O": -2.06, "Sn": 4.03}}, "run_times": ["r²SCAN+rVV10 relaxation, perturbation theory with a field and Allen–Feldman sums in our DFT code (100 atoms): 659 s on 16 vCPUs (Intel Xeon)."]}